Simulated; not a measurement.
{"material": "amorphous Y₀.₆Al₀.₄O₁.₀₉N₀.₂₇ on GaN", "family": "amorphous insulators on GaN and silicon carbide", "design": {"channel": "GaN", "host": "Y", "guest": "Al", "share": 0.4, "nitrogen": 0.2}, "what": "one cell of amorphous Y₀.₆Al₀.₄O₁.₀₉N₀.₂₇", "formula": "Al19Y28N13O51", "method": "Quenched from the melt with the learned potential PET-MAD, which also gave the vibrations, and relaxed with its cell in r²SCAN (our DFT code). The gap with vibrations is from one snapshot, so its difference from the gap at rest is noisy. A gap is at Γ. It passes over one filled level for every 20 anions, and up to as many empty ones that are spread over fewer than ten atoms. The optical permittivity is from r²SCAN in VASP.", "check_against_measurements": {"summary": "Barriers for holes were compared with 18 photoemission values from three groups, mostly of simple oxides on GaN. A change of insulator within one group's values was 0.63 eV off, against 1.03 eV for predicting no change, but among the metal oxides alone it was hardly better than predicting no change. Barriers for electrons failed the same check (1.6 eV off, no better than no change), and oxynitrides, the interface's own dipole and the other properties are unchecked.", "properties": {"barrier for holes": {"bar": "missed, with an error in a change of 0.63 eV, where 0.5 was allowed and predicting no change gives 1.03", "least_change_taken_as_resolved": "0.65 eV"}}, "failed": {"barrier for electrons": "an error in a change of 1.63 eV, against a bar of 0.50 and 1.60 for predicting no change"}}, "known_limit": "Against 12 measured cases on GaN and SiC, ten of this method's conduction edges were within about 0.8 eV, as often high as low. MgO's was about 3 eV too low, and that of an oxide of Al and Ti 1.5 eV too high. So a change in the barrier for electrons between insulators was no better than predicting none.", "caveats": ["By our own rule, a cell is partly crystallised if its cations' strongest Bragg peak is over half a perfect crystal's. Glassy ones have 0.15 to 0.4 of it, and some lie between.", "The hybrid's gaps of these glasses can miss those of real films by about 2 eV either way. Silica's is 9.9 eV against a measured 8.9 (Afanas'ev and Stesmans, 2000), and MgO's barriers on GaN are 2.3 eV for holes and 0.1 for electrons, against a measured 1.2 and 2.8 (Supardan and colleagues, 2019)."], "quench_ps": 13.8, "partly_crystallised": false, "density_g_cm3": 4.396, "optical_permittivity_zz": 3.868, "gap_ev": {"r2scan": 3.2, "hse06": 3.986, "dielectric_dependent_pbe0": 4.777, "dielectric_dependent_pbe0_with_vibrations": 4.714}, "cations": {"Al": {"anions_around": 4.158, "median_bond_angstrom": 1.817}, "Y": {"anions_around": 6.286, "median_bond_angstrom": 2.318}}, "largest_force_left_ev_angstrom": 0.249, "structure_from_learned_potential": {"lattice_angstrom": [[11.58, 0.0, 0.0], [0.0, 11.58, 0.0], [0.0, 0.0, 11.58]], "sites_fractional": [["Al", 0.0646, 0.7597, 0.5005], ["N", 0.9784, 0.2238, 0.8848], ["N", 0.8567, 0.2641, 0.6367], ["Y", 0.2409, 0.1176, 0.0756], ["Y", 0.2845, 0.7052, 0.7204], ["Y", 0.2488, 0.916, 0.4075], ["Y", 0.8806, 0.0712, 0.6744], ["N", 0.5769, 0.143, 0.5207], ["O", 0.6509, 0.4664, 0.6361], ["O", 0.7307, 0.22, 0.1383], ["Y", 0.6721, 0.5006, 0.4313], ["N", 0.0773, 0.2557, 0.4428], ["Y", 0.78, 0.2316, 0.3087], ["O", 0.0577, 0.1008, 0.6467], ["Al", 0.4496, 0.2464, 0.8853], ["O", 0.8266, 0.6276, 0.4342], ["O", 0.4931, 0.6319, 0.773], ["O", 0.1891, 0.8034, 0.5776], ["O", 0.7857, 0.9863, 0.5415], ["Y", 0.6894, 0.3677, 0.0244], ["Y", 0.2197, 0.3291, 0.8208], ["O", 0.5414, 0.4752, 0.1065], ["O", 0.2965, 0.6619, 0.9442], ["O", 0.8624, 0.3938, 0.4026], ["O", 0.2836, 0.8814, 0.8196], ["O", 0.6692, 0.5577, 0.9509], ["Al", 0.9507, 0.5377, 0.4114], ["O", 0.3936, 0.1889, 0.1749], ["Al", 0.1575, 0.6005, 0.9304], ["O", 0.9567, 0.7639, 0.6136], ["Y", 0.4607, 0.5709, 0.9521], ["N", 0.6012, 0.3428, 0.3389], ["O", 0.1942, 0.0782, 0.2923], ["Y", 0.6954, 0.8547, 0.9985], ["Y", 0.0118, 0.3341, 0.0364], ["Y", 0.0512, 0.5235, 0.7235], ["Y", 0.4256, 0.8353, 0.1937], ["Al", 0.6523, 0.0202, 0.4701], ["Al", 0.6377, 0.6083, 0.1166], ["O", 0.0603, 0.8624, 0.3859], ["N", 0.6165, 0.8649, 0.43], ["O", 0.6796, 0.5956, 0.2643], ["N", 0.3077, 0.175, 0.9027], ["Al", 0.8162, 0.6696, 0.2629], ["O", 0.0848, 0.6688, 0.0533], ["O", 0.5196, 0.6155, 0.4657], ["Y", 0.2011, 0.8327, 0.0049], ["Al", 0.6881, 0.9006, 0.292], ["O", 0.8211, 0.8239, 0.3011], ["O", 0.2344, 0.2806, 0.6324], ["O", 0.5268, 0.7069, 0.0779], ["Al", 0.6546, 0.1365, 0.8815], ["Al", 0.3411, 0.1319, 0.3121], ["O", 0.7269, 0.2837, 0.8479], ["Al", 0.0823, 0.1875, 0.2984], ["O", 0.4051, 0.9932, 0.3074], ["N", 0.103, 0.4554, 0.9224], ["Al", 0.9476, 0.3255, 0.5185], ["N", 0.3008, 0.5158, 0.2998], ["O", 0.8472, 0.7205, 0.8515], ["O", 0.9891, 0.9277, 0.7928], ["O", 0.093, 0.9838, 0.0591], ["Y", 0.4316, 0.3782, 0.2323], ["Y", 0.4036, 0.1539, 0.6198], ["O", 0.448, 0.8023, 0.6204], ["Y", 0.1637, 0.9552, 0.6934], ["O", 0.2359, 0.7938, 0.1932], ["Y", 0.9403, 0.0396, 0.9436], ["O", 0.5649, 0.8475, 0.8481], ["Y", 0.726, 0.5777, 0.7701], ["Al", 0.8761, 0.309, 0.7956], ["N", 0.3592, 0.2616, 0.3973], ["Y", 0.4368, 0.9848, 0.8813], ["Y", 0.6546, 0.2747, 0.6595], ["O", 0.553, 0.2381, 0.9961], ["O", 0.9461, 0.1219, 0.2731], ["Y", 0.4394, 0.4855, 0.663], ["O", 0.7787, 0.0547, 0.8363], ["Al", 0.5132, 0.2657, 0.4422], ["Al", 0.9661, 0.7776, 0.7727], ["O", 0.3539, 0.9486, 0.0502], ["Al", 0.3725, 0.6062, 0.4083], ["N", 0.5282, 0.1503, 0.7792], ["Al", 0.1547, 0.1679, 0.5539], ["O", 0.6037, 0.027, 0.9812], ["O", 0.0146, 0.463, 0.5448], ["O", 0.8816, 0.4679, 0.796], ["O", 0.0813, 0.6292, 0.425], ["Y", 0.5752, 0.106, 0.1471], ["O", 0.8603, 0.4356, 0.0636], ["O", 0.6977, 0.054, 0.3201], ["Y", 0.7861, 0.7959, 0.5193], ["O", 0.1252, 0.2547, 0.1658], ["O", 0.7766, 0.695, 0.1052], ["O", 0.4801, 0.3298, 0.5821], ["N", 0.2604, 0.0459, 0.5496], ["Y", 0.2259, 0.3982, 0.4608], ["O", 0.3782, 0.7611, 0.3848], ["N", 0.095, 0.6923, 0.8081], ["Al", 0.5522, 0.7676, 0.7244], ["O", 0.6826, 0.7297, 0.6584], ["O", 0.9494, 0.5885, 0.2531], ["Al", 0.5026, 0.7727, 0.4804], ["O", 0.2465, 0.5138, 0.7422], ["O", 0.6068, 0.9049, 0.1674], ["O", 0.4226, 0.3938, 0.8461], ["Y", 0.9709, 0.9446, 0.2248], ["O", 0.3128, 0.5581, 0.5398], ["Y", 0.1466, 0.6363, 0.2394], ["Y", 0.9059, 0.6033, 0.0005], ["O", 0.8495, 0.9419, 0.0758]]}, "structure_after_r2scan": {"lattice_angstrom": [[11.369, -0.021, 0.151], [-0.021, 11.747, 0.068], [0.151, 0.068, 11.317]], "sites_fractional": [["Al", 0.0686, 0.7639, 0.5096], ["N", 0.9981, 0.2608, 0.9197], ["N", 0.8772, 0.2662, 0.665], ["Y", 0.2398, 0.0972, 0.059], ["Y", 0.2992, 0.7142, 0.721], ["Y", 0.2464, 0.9153, 0.4083], ["Y", 0.8927, 0.0695, 0.6963], ["N", 0.5905, 0.148, 0.4983], ["O", 0.661, 0.4688, 0.6473], ["O", 0.7471, 0.1873, 0.0959], ["Y", 0.6642, 0.4878, 0.4343], ["N", 0.059, 0.2333, 0.4483], ["Y", 0.7825, 0.2198, 0.2888], ["O", 0.0837, 0.1289, 0.6922], ["Al", 0.4451, 0.2536, 0.8683], ["O", 0.8167, 0.6144, 0.4391], ["O", 0.491, 0.6333, 0.7611], ["O", 0.1917, 0.8091, 0.5857], ["O", 0.7892, 0.9857, 0.562], ["Y", 0.6755, 0.3665, 0.0531], ["Y", 0.1643, 0.2713, 0.8034], ["O", 0.5154, 0.4794, 0.1077], ["O", 0.2949, 0.6531, 0.9202], ["O", 0.8042, 0.342, 0.4387], ["O", 0.289, 0.8766, 0.8171], ["O", 0.6636, 0.5531, 0.9576], ["Al", 0.9589, 0.5606, 0.4125], ["O", 0.3809, 0.1753, 0.1594], ["Al", 0.1664, 0.567, 0.9087], ["O", 0.9585, 0.7223, 0.6195], ["Y", 0.4601, 0.5657, 0.9455], ["N", 0.5994, 0.2969, 0.2594], ["O", 0.1844, 0.0767, 0.2798], ["Y", 0.6998, 0.8547, 0.996], ["Y", 0.0188, 0.3589, 0.089], ["Y", 0.0438, 0.5406, 0.6878], ["Y", 0.4243, 0.8331, 0.187], ["Al", 0.6677, 0.0178, 0.4688], ["Al", 0.6289, 0.6073, 0.1142], ["O", 0.0488, 0.8727, 0.4052], ["N", 0.6272, 0.8658, 0.4256], ["O", 0.6711, 0.5759, 0.2628], ["N", 0.3061, 0.1663, 0.8826], ["Al", 0.8068, 0.6547, 0.2638], ["O", 0.0271, 0.7471, 0.0983], ["O", 0.5134, 0.6149, 0.4787], ["Y", 0.1878, 0.8207, 0.9953], ["Al", 0.7067, 0.899, 0.2784], ["O", 0.8262, 0.8026, 0.3046], ["O", 0.246, 0.2847, 0.6137], ["O", 0.5225, 0.7089, 0.074], ["Al", 0.6565, 0.158, 0.8885], ["Al", 0.3339, 0.126, 0.3025], ["O", 0.7302, 0.3016, 0.8613], ["Al", 0.0888, 0.197, 0.2938], ["O", 0.4, 0.9909, 0.3036], ["N", 0.1081, 0.5224, 0.0491], ["Al", 0.9343, 0.3142, 0.5206], ["N", 0.3022, 0.5132, 0.3142], ["O", 0.8401, 0.7299, 0.8641], ["O", 0.9909, 0.9155, 0.7567], ["O", 0.0857, 0.983, 0.0454], ["Y", 0.3931, 0.3659, 0.208], ["Y", 0.4117, 0.1635, 0.5938], ["O", 0.4553, 0.811, 0.6197], ["Y", 0.1716, 0.963, 0.704], ["O", 0.2368, 0.7828, 0.1835], ["Y", 0.9045, 0.0998, 0.0177], ["O", 0.5718, 0.8457, 0.844], ["Y", 0.7338, 0.5783, 0.7789], ["Al", 0.8826, 0.323, 0.8204], ["N", 0.3647, 0.2504, 0.3906], ["Y", 0.448, 0.9882, 0.8673], ["Y", 0.6764, 0.2778, 0.642], ["O", 0.5424, 0.2408, 0.9891], ["O", 0.965, 0.1869, 0.2025], ["Y", 0.4594, 0.4796, 0.6524], ["O", 0.7944, 0.0806, 0.8587], ["Al", 0.5287, 0.2585, 0.4], ["Al", 0.9643, 0.7707, 0.7766], ["O", 0.3496, 0.9458, 0.0386], ["Al", 0.3619, 0.6079, 0.4241], ["N", 0.5394, 0.1659, 0.7628], ["Al", 0.1558, 0.167, 0.5563], ["O", 0.6008, 0.0308, 0.971], ["O", 0.0069, 0.4526, 0.5116], ["O", 0.8999, 0.4803, 0.8014], ["O", 0.0872, 0.6429, 0.4249], ["Y", 0.5675, 0.1064, 0.1436], ["O", 0.8509, 0.4391, 0.0794], ["O", 0.7336, 0.0426, 0.3201], ["Y", 0.7964, 0.7996, 0.5152], ["O", 0.1701, 0.3082, 0.2192], ["O", 0.768, 0.6933, 0.1101], ["O", 0.5257, 0.3616, 0.5178], ["N", 0.2613, 0.0483, 0.5449], ["Y", 0.2191, 0.3855, 0.4426], ["O", 0.3772, 0.7602, 0.3883], ["N", 0.0879, 0.6819, 0.8229], ["Al", 0.5611, 0.7662, 0.7196], ["O", 0.6936, 0.7251, 0.6563], ["O", 0.9454, 0.5736, 0.2578], ["Al", 0.5082, 0.7736, 0.4759], ["O", 0.1744, 0.4635, 0.7947], ["O", 0.6056, 0.908, 0.1666], ["O", 0.4319, 0.4017, 0.832], ["Y", 0.9882, 0.8896, 0.204], ["O", 0.2982, 0.5611, 0.5683], ["Y", 0.1486, 0.6177, 0.2155], ["Y", 0.9192, 0.6123, 0.0106], ["O", 0.8371, 0.9414, 0.104]]}, "run_times": ["r²SCAN and HSE06 on the channel's crystal in our DFT code (4 atoms): 11 s on 16 vCPUs (Intel Xeon).", "melt, quench and vibrations of the glass with PET-MAD, 6 runs (111 atoms): 3,149 to 3,688 s each on 4 vCPUs (AMD EPYC).", "r²SCAN relaxation of the glass in our DFT code, 6 runs (111 atoms): 101 to 685 s each on 16 vCPUs (AMD EPYC, Intel Xeon).", "levels of the glass in our DFT code, once with HSE06 and twice with dielectric-dependent PBE0, 6 runs (111 atoms): 219 to 407 s each on 16 vCPUs (AMD EPYC, Intel Xeon).", "melt and quench of the insulator on the channel with PET-MAD, 10 runs (294 atoms): 663 to 2,223 s each on 16 vCPUs (AMD EPYC, Intel Xeon).", "r²SCAN relaxation of the stack in our DFT code, 10 runs (384 atoms): 368 to 1,001 s each on 16 vCPUs (AMD EPYC, Intel Xeon)."]}